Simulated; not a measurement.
{"material": "In₂Se₃-tet on MoSe₂", "family": "stacked monolayers of unlike semiconductors", "design": {"first": "MoSe2", "second": "In2Se3-tet"}, "what": "The band offsets of one monolayer on another. The barrier for an electron is the second sheet's conduction edge less the first's, and for a hole the first's valence edge less the second's. Where a sheet's two faces are of different elements, the one named last faces the other sheet. A polar sheet's free structure may be given either way up. No sheet's stability was tested. Structures are Cartesian, in Å.", "method": "Each free sheet is relaxed in r²SCAN+rVV10 within its structure type, after a rough relaxation in PBEsol. Its band edges against the vacuum are HSE06's, with r²SCAN's shift by spin–orbit coupling. A slightly strained common cell, relaxed in r²SCAN+rVV10, adds the dipole that joining makes. It stands for a twisted or incommensurate stack, on which the spacing and binding depend. The sheets' mixing of states and screening of each other are left out, as are excitons, and an alloy is one ordered cell. All is in VASP, without spin polarisation.", "check_against_measurements": {"summary": "No barrier for electrons was scored against a measurement in this family. Five between dichalcogenides of Mo, W or Pt were missed by 0.07 eV on average (Baranowski 2017, Li 2021, Catanzaro 2023, Zhao 2024, Zhang 2025). The one that was found for another sheet, from MoS₂ into BN, is converted from two measurements for holes that disagree (Xing 2020, Huberich 2026), and the calculation is 1.3 eV under their mean. The barrier for holes failed its check, mostly through doubtful measurements that it missed by up to 2.8 eV, as from WSe₂ into SnS₂ (Zribi 2019). It was 0.4 to 0.5 eV too small into BN from three dichalcogenides (Ulstrup 2019, Sushko 2020, Magorrian 2022), and 0.4 too large from MoSe₂ into PbI₂ (Xiao 2020). From WS₂ into GaS it is 0.97 eV, against 0.58 for stoichiometric GaS and 0.92 for a sulphur-poor film (Lu 2021). The least change below is a guess from those misses. No binding energy was checked.", "properties": {"barrier for electrons": {"bar": "unchecked", "least_change_taken_as_resolved": "0.6 eV"}}, "failed": {"barrier for holes": "an error in a change of 1.12 eV, against a bar of 0.35 and 1.07 for predicting no change, mostly through three doubtful measurements among nine"}}, "caution": "Some of these results are doubtful; see the notes after them.", "first": {"name": "MoSe2", "formula": "MoSe2", "structure_type": "trigonal prisms, like MoS₂", "edges_against_the_facing_vacuum_eV": {"r2SCAN": {"valence": -5.551, "conduction": -3.987}, "HSE06": {"valence": -5.744, "conduction": -3.84}, "HSE06_with_spin_orbit_shift": {"valence": -5.643, "conduction": -3.849}}, "edges_in_this_cell's_zone": ["K", "K"], "gap_eV": 1.795, "least_direct_gap_eV": 1.795, "vacuum_rise_from_far_to_facing_side_eV": 0.0, "before_relaxing": {"symbols": ["Se", "Mo", "Se"], "cell": [[3.3536, 0.0, 0.0], [-1.6768, 2.904303, 0.0], [0.0, 0.0, 17.349461]], "positions": [[-0.0, 1.936202, 7.0], [0.0, 0.0, 8.674731], [-0.0, 1.936202, 10.349461]]}, "relaxed": {"symbols": ["Se", "Mo", "Se"], "cell": [[3.307754, 0.0, 0.0], [-1.653877, 2.864599, 0.0], [0.0, 0.0, 17.318361]], "positions": [[-0.0, 1.909733, 7.0], [-0.0, 0.0, 8.65918], [-0.0, 1.909733, 10.318361]]}}, "second": {"name": "In2Se3-tet", "formula": "In2Se3", "structure_type": "the polar α form, whose octahedral In is nearer the other sheet for oct, and whose tetrahedral In for tet", "edges_against_the_facing_vacuum_eV": {"r2SCAN": {"valence": -5.31, "conduction": -4.104}, "HSE06": {"valence": -5.556, "conduction": -3.999}, "HSE06_with_spin_orbit_shift": {"valence": -5.501, "conduction": -3.997}}, "edges_in_this_cell's_zone": ["Γ", "Γ"], "gap_eV": 1.504, "least_direct_gap_eV": 1.504, "vacuum_rise_from_far_to_facing_side_eV": -1.433, "before_relaxing": {"symbols": ["Se", "In", "Se", "In", "Se"], "cell": [[4.0348, 0.0, 0.0], [-2.0174, 3.494239, 0.0], [0.0, 0.0, 20.217328]], "positions": [[0.0, 0.0, 7.0], [0.0, 2.329493, 8.199109], [0.0, 2.329493, 10.819109], [2.0174, 1.164746, 12.018218], [0.0, 0.0, 13.217328]]}, "relaxed": {"symbols": ["Se", "In", "Se", "In", "Se"], "cell": [[4.032916, 0.0, 0.0], [-2.016458, 3.492607, 0.0], [0.0, 0.0, 20.744168]], "positions": [[0.0, 0.0, 7.0], [-0.0, 2.328405, 8.237844], [-0.0, 2.328405, 10.748834], [2.016458, 1.164202, 12.42927], [0.0, 0.0, 13.744168]]}}, "alignment": "type I, with both carriers lowest in In₂Se₃-tet", "barriers_from_first_into_second_eV": {"electron": -0.164, "hole": -0.127}, "stack": {"principal_strains": [[0.0073, 0.0073], [-0.0071, -0.0071]], "spacing_A": 3.508, "rigid_binding_meV_per_A2": 14.45, "rise_of_second_sheet_by_the_dipole_eV": -0.015, "before_relaxing": {"symbols": ["Se", "Mo", "Se", "Se", "Mo", "Se", "Se", "Mo", "Se", "Se", "Mo", "Se", "Se", "Mo", "Se", "Se", "Mo", "Se", "Se", "Mo", "Se", "Se", "Mo", "Se", "Se", "Mo", "Se", "Se", "Mo", "Se", "Se", "Mo", "Se", "Se", "Mo", "Se", "Se", "Mo", "Se", "Se", "In", "Se", "In", "Se", "Se", "In", "Se", "In", "Se", "Se", "In", "Se", "In", "Se", "Se", "In", "Se", "In", "Se", "Se", "In", "Se", "In", "Se", "Se", "In", "Se", "In", "Se", "Se", "In", "Se", "In", "Se", "Se", "In", "Se", "In", "Se", "Se", "In", "Se", "In", "Se"], "cell": [[12.012821, 0.0, 0.0], [6.006411, 10.403409, 0.0], [0.0, 0.0, 27.338529]], "positions": [[10.626727, 8.269376, 7.0], [9.240632, 9.603146, 8.65918], [10.626727, 8.269376, 10.318361], [13.860948, 7.469114, 7.0], [12.474853, 8.802884, 8.65918], [13.860948, 7.469114, 10.318361], [5.082348, 6.668851, 7.0], [15.709074, 8.002622, 8.65918], [5.082348, 6.668851, 10.318361], [8.316569, 5.868589, 7.0], [6.930474, 7.20236, 8.65918], [8.316569, 5.868589, 10.318361], [11.55079, 5.068327, 7.0], [10.164695, 6.402098, 8.65918], [11.55079, 5.068327, 10.318361], [2.77219, 4.268065, 7.0], [13.398916, 5.601835, 8.65918], [2.77219, 4.268065, 10.318361], [6.006411, 3.467803, 7.0], [4.620316, 4.801573, 8.65918], [6.006411, 3.467803, 10.318361], [9.240632, 2.66754, 7.0], [7.854537, 4.001311, 8.65918], [9.240632, 2.66754, 10.318361], [12.474853, 1.867278, 7.0], [11.088758, 3.201049, 8.65918], [12.474853, 1.867278, 10.318361], [3.696253, 1.067016, 7.0], [2.310158, 2.400787, 8.65918], [3.696253, 1.067016, 10.318361], [6.930474, 0.266754, 7.0], [5.544379, 1.600524, 8.65918], [6.930474, 0.266754, 10.318361], [16.171106, 9.8699, 7.0], [8.7786, 0.800262, 8.65918], [16.171106, 9.8699, 10.318361], [7.392506, 9.069638, 7.0], [0.0, 0.0, 8.65918], [7.392506, 9.069638, 10.318361], [4.314274, 7.105606, 13.594361], [6.316411, 5.949671, 14.832205], [6.316411, 5.949671, 17.343195], [4.314274, 4.793737, 19.023631], [4.314274, 7.105606, 20.338529], [8.318548, 7.105606, 13.594361], [10.320685, 5.949671, 14.832205], [10.320685, 5.949671, 17.343195], [8.318547, 4.793737, 19.023631], [8.318548, 7.105606, 20.338529], [12.322822, 7.105606, 13.594361], [14.324959, 5.949671, 14.832205], [14.324959, 5.949671, 17.343195], [12.322821, 4.793737, 19.023631], [12.322822, 7.105606, 20.338529], [2.312137, 3.637803, 13.594361], [4.314274, 2.481868, 14.832205], [4.314274, 2.481868, 17.343195], [2.312137, 1.325934, 19.023631], [2.312137, 3.637803, 20.338529], [6.316411, 3.637803, 13.594361], [8.318548, 2.481868, 14.832205], [8.318548, 2.481868, 17.343195], [6.31641, 1.325934, 19.023631], [6.316411, 3.637803, 20.338529], [10.320684, 3.637803, 13.594361], [12.322821, 2.481868, 14.832205], [12.322821, 2.481868, 17.343195], [10.320684, 1.325934, 19.023631], [10.320684, 3.637803, 20.338529], [0.31, 0.17, 13.594361], [8.318548, 9.417474, 14.832205], [8.318548, 9.417474, 17.343195], [6.316411, 8.26154, 19.023631], [0.31, 0.17, 20.338529], [4.314274, 0.17, 13.594361], [12.322822, 9.417474, 14.832205], [12.322822, 9.417474, 17.343195], [10.320685, 8.26154, 19.023631], [4.314274, 0.17, 20.338529], [8.318547, 0.17, 13.594361], [16.327096, 9.417474, 14.832205], [16.327096, 9.417474, 17.343195], [14.324958, 8.26154, 19.023631], [8.318547, 0.17, 20.338529]]}, "relaxed": {"symbols": ["Se", "Mo", "Se", "Se", "Mo", "Se", "Se", "Mo", "Se", "Se", "Mo", "Se", "Se", "Mo", "Se", "Se", "Mo", "Se", "Se", "Mo", "Se", "Se", "Mo", "Se", "Se", "Mo", "Se", "Se", "Mo", "Se", "Se", "Mo", "Se", "Se", "Mo", "Se", "Se", "Mo", "Se", "Se", "In", "Se", "In", "Se", "Se", "In", "Se", "In", "Se", "Se", "In", "Se", "In", "Se", "Se", "In", "Se", "In", "Se", "Se", "In", "Se", "In", "Se", "Se", "In", "Se", "In", "Se", "Se", "In", "Se", "In", "Se", "Se", "In", "Se", "In", "Se", "Se", "In", "Se", "In", "Se"], "cell": [[12.012821, 0.0, 0.0], [6.006411, 10.403409, 0.0], [0.0, 0.0, 27.587034]], "positions": [[10.625405, 8.270328, 7.007765], [9.239961, 9.603933, 8.659535], [10.625123, 8.270243, 10.313752], [13.862697, 7.470799, 7.006291], [12.474292, 8.802349, 8.659744], [13.866224, 7.470108, 10.310383], [5.083245, 6.671297, 7.00209], [15.711534, 8.002949, 8.657902], [5.08935, 6.664501, 10.300296], [8.318088, 5.868776, 7.004458], [6.933427, 7.201785, 8.65538], [8.315711, 5.861109, 10.305729], [11.549664, 5.066684, 7.007126], [10.165179, 6.40175, 8.659733], [11.552206, 5.068426, 10.312508], [2.770281, 4.268938, 7.001607], [13.398769, 5.604125, 8.656244], [2.777397, 4.273919, 10.297731], [6.007088, 3.46665, 7.0], [4.62134, 4.802584, 8.646867], [6.002433, 3.46595, 10.291787], [9.241976, 2.666046, 7.005957], [7.854751, 3.998897, 8.652394], [9.235409, 2.663382, 10.309901], [12.472896, 1.867151, 7.007574], [11.087533, 3.201103, 8.660632], [12.475429, 1.871684, 10.312717], [3.694461, 1.065749, 7.003538], [2.30868, 2.403395, 8.654186], [3.692383, 1.074288, 10.303753], [6.931366, 0.26503, 7.005456], [5.542085, 1.599123, 8.651146], [6.924654, 0.268212, 10.308085], [16.172163, 9.870548, 7.008329], [8.777492, 0.798441, 8.659313], [16.172293, 9.868648, 10.314365], [7.392662, 9.071137, 7.007463], [0.000545, 0.000631, 8.66184], [7.393695, 9.068361, 10.312738], [4.30878, 7.10831, 13.819981], [6.318413, 5.951918, 15.070671], [6.316054, 5.951366, 17.577684], [4.314013, 4.793987, 19.263271], [4.314102, 7.105747, 20.586451], [8.318387, 7.110723, 13.812865], [10.321902, 5.948166, 15.068868], [10.320133, 5.950401, 17.576491], [8.318191, 4.794695, 19.260413], [8.318432, 7.106381, 20.585407], [12.319897, 7.103908, 13.809811], [14.322024, 5.949948, 15.069399], [14.324118, 5.949245, 17.577218], [12.323919, 4.794314, 19.260466], [12.322962, 7.106127, 20.585719], [2.308741, 3.631418, 13.820067], [4.311971, 2.480535, 15.071013], [4.314945, 2.481949, 17.577815], [2.31316, 1.324746, 19.261285], [2.312781, 3.63758, 20.586211], [6.318571, 3.639862, 13.826359], [8.321522, 2.480882, 15.070835], [8.319198, 2.481956, 17.577999], [6.315439, 1.324716, 19.262429], [6.315937, 3.637934, 20.586067], [10.321671, 3.639149, 13.81117], [12.320425, 2.478772, 15.070191], [12.322197, 2.481798, 17.577827], [10.321324, 1.323102, 19.259987], [10.32114, 3.637312, 20.585434], [0.309164, 0.169236, 13.810214], [8.317445, 9.416447, 15.069061], [8.318729, 9.41828, 17.577159], [6.31435, 8.262745, 19.259915], [0.308982, 0.169109, 20.587034], [4.318716, 0.166687, 13.815219], [12.323457, 9.416247, 15.068496], [12.324344, 9.416737, 17.576461], [10.320991, 8.262702, 19.261066], [4.314339, 0.169855, 20.586681], [8.322363, 0.170438, 13.812387], [16.327288, 9.421092, 15.069084], [16.327739, 9.417716, 17.576738], [14.326052, 8.262263, 19.259193], [8.319465, 0.169593, 20.586598]]}}, "notes_on_the_results": {"warnings": ["One barrier is too near zero for this method to settle the type of alignment."]}, "run_times": ["r²SCAN+rVV10 relaxation of a free sheet in VASP, on 10×10 k-points (3 atoms): 293 s on 16 vCPUs (Intel Xeon).", "r²SCAN and HSE06 bands of a free sheet in VASP, on 18×18 k-points (3 atoms): 258 s on 16 vCPUs (Intel Xeon).", "r²SCAN bands of a free sheet with spin–orbit coupling in VASP, on 36×36 k-points (3 atoms): 449 s on 16 vCPUs (Intel Xeon).", "r²SCAN+rVV10 relaxation of a free sheet in VASP, on 8×8 k-points (5 atoms): 721 s on 16 vCPUs (AMD EPYC).", "r²SCAN and HSE06 bands of a free sheet in VASP, on 12×12 k-points (5 atoms): 525 s on 16 vCPUs (Intel Xeon).", "r²SCAN bands of a free sheet with spin–orbit coupling in VASP, on 24×24 k-points (5 atoms): 746 s on 16 vCPUs (AMD EPYC).", "r²SCAN+rVV10 search for the stack's spacing in VASP, on 2×2 k-points, 2 runs (84 atoms): 1,207 to 2,872 s each on 60 vCPUs (AMD EPYC, Intel Xeon).", "r²SCAN+rVV10 relaxation of the stack in VASP, on 2×2 k-points (84 atoms): 3,474 s on 60 vCPUs (Intel Xeon).", "r²SCAN+rVV10 energy and dipole of the stack in VASP, on 2×2 k-points (84 atoms): 3,936 s on 60 vCPUs (Intel Xeon).", "r²SCAN+rVV10 energy and dipole of the stack's lower sheet in VASP, on 2×2 k-points (39 atoms): 845 s on 60 vCPUs (Intel Xeon).", "r²SCAN+rVV10 energy and dipole of the stack's upper sheet in VASP, on 2×2 k-points (45 atoms): 346 s on 60 vCPUs (Intel Xeon)."]}